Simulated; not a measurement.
{"formula": "BiHfSnO6", "space_group": "P4_2nm", "property": "Mössbauer parameters", "of": {"nucleus": "119Sn"}, "method": {"name": "r²SCAN", "program": "dft", "known_error": "In our tests its isomer shifts missed 27 measured ones by 0.12 mm/s on average, and its splittings were typically a quarter off, and too large for tin(II)."}, "notes": ["The parameters are for atoms at rest. Velocities are for the γ ray of 23.87 keV. The splitting has the sign of eQVzz, for the excited level's tabulated quadrupole moment Q of −132 mb (Stone, IAEA, INDC(NDS)-0833, 2021).", "The isomer shift is against CaSnO₃ or SnO₂, from the density at the nucleus by a straight line that is fitted to the measured shifts of 27 sites. How well it ranks similar crystals hasn't been tested.", "Spin–orbit coupling is left out, which can move the gradients at and beside Bi, Hf and Sn. In our tests it moved some heavy elements' by next to nothing, and Bi's in Bi₂Se₃ by over half."], "caution": "The crystal's structure or ground state is in some doubt; see the notes after the results.", "values": {"sites": {"Sn": {"isomer_shift_mm_per_s": 0.1, "quadrupole_splitting_mm_per_s": -0.53, "Vzz_1e21_V_per_m2": 6.21, "asymmetry": 0.49, "Vzz_axis": "at right angles to c"}}}, "structure": {"cell": {"a": 4.894, "c": 10}, "sites": [["Bi", "2a", 0, 0, 0], ["Hf", "2a", 0, 0, 0.3308], ["Sn", "2a", 0, 0, 0.6694], ["O", "4c", 0.1806, 0.1806, 0.5029], ["O", "4c", 0.1987, 0.1987, 0.824], ["O", "4c", 0.2023, 0.2023, 0.1794]], "relaxed_in": "r²SCAN", "starting_structure": "a calculated one from the Alexandria database"}, "ground_state": {"method": "r²SCAN", "program": "dft", "energy_above_hull_meV_per_atom": 104, "magnetic_order": "none"}, "notes_on_the_results": {"notes": ["By Löwdin's projections, Sn's valence shell holds 0.82 s and 1.44 p electrons, of which the p orbital along the axis of Vzz holds 0.46 electrons, and the two across it 0.49 each on average. These counts move charge from anions to cations, so they compare only between sites with like neighbours, and to about 0.03 electron. In our tests an imbalance of under 0.2 electron followed the gradient poorly. In a few test crystals an s electron was worth about +3.6 mm/s of shift, and a p electron −0.4.", "The remaining notes are on the crystal's structure and ground state.", "By the formula's charges, its Bi has a partly filled s shell, so in the real crystal those ions may split into two valences and open a gap. In our tests BaBiO₃, SrBiO₃ and BiO₂ were metals with one Bi site, but had gaps in lower forms with two."]}, "run_times": {"this_property": ["r²SCAN single point with electric field gradients (18 atoms, 810 k-points): 19 s on 16 vCPUs (AMD EPYC).", "r²SCAN single point with electric field gradients (18 atoms, 384 k-points): 48 s on 4 vCPUs (AMD EPYC).", "r²SCAN single point (18 atoms, 384 k-points): 68 s on 4 vCPUs (AMD EPYC).", "Together these used 13 vCPU-minutes."]}}